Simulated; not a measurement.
{"material": "amorphous SiO₂/largely crystalline HfO₂ with an oxide layer of 75% Yb and 25% Sr", "family": "dipole layers between amorphous silica and largely crystalline hafnia", "design": {"dopant": "Yb", "codopant": "Sr", "share": 25}, "added_cations_1e14_per_cm2": {"Sr": 1.81, "Yb": 5.44}, "method": "Learned potentials made this structure. NEP89 quenched the two films, and PET-MAD relaxed them, and then, with every mass set to 25 u, melted the middle of the stack at 5000 K, held it at 3200 K for 4.5 ps, cooled it to 1400 K in 9 ps and then to 100 K, and relaxed it. r²SCAN in VASP at 420 eV (PAW, Γ point, dipole correction) then relaxed it for up to 12 steps, towards 0.12 eV/Å. Atoms tagged 0 stayed where the potentials put them, and those tagged 2 moved as one body. A threshold shift is the vacuum step of a blank, which is the same stack with a layer of HfO₂, less this stack's. The learned potential is poor for open 4f shells, so it melted Lu in place of Yb, and only the DFT relaxation tells the two apart. There Yb is trivalent, with its 4f electrons held in the core, so their levels are left out of the gap. Our DFT code has no PAW file of Eu, Gd or Yb with 4f in the core, so VASP calculated these cells. The undoped ones are our DFT code's.", "check_against_measurements": "This method missed its check: for six elements, differences between mean shifts were 0.32 V off, where 0.25 was allowed and predicting no change gives 0.44. That supports a large change's direction, and not its size. The other quantities are unchecked. Measured with Sr alone, in other stacks: the most negative of five caps of unknown dose (Kirsch et al., Applied Physics Letters, 2008), whose shifts were 0.25 to 0.6 V in size (Sivasubramani et al., VLSI Symposium 2007). No measured shift was compared for Yb.", "limits": "There is no silicon channel, gate metal or fixed charge, and the layer was put at the interface by hand. The potentials have no explicit long-range electrostatics. PET-MAD's energies favour large dipoles more than r²SCAN's do, so it probably exaggerates differences between layers. The slab's free faces can set its gap. The melt's height is fixed by an assumed volume for each oxide, which the added thickness mostly repeats.", "note": "This is one small glass. Its step scatters from glass to glass by 0.6 to 1.2 V, depending on the layer, so only the mean of many is a prediction. A state's shares are of its weight inside VASP's PAW spheres, and another division would give other shares.", "zero_of_the_shifts": "The blank only adds HfO₂ to HfO₂, which should shift nothing, yet its vacuum step lies 0.26 ± 0.05 V from that of the stack with no layer, for an unknown cause. So the zero of these shifts is unsure by about that much, and those from the blank were mostly more negative than the measured ones.", "threshold_shift_of_all_cells_V": {"mean": -0.468, "standard_error": 0.078, "cells": 127, "mean_from_the_stack_with_no_layer": -0.205}, "r2SCAN": {"vacuum_step_hafnia_less_silica_eV": -1.402, "slab_gap_eV": 3.296, "highest_filled_state_shares": {"Si": 0.0, "O": 0.94, "Hf": 0.0, "Sr": 0.01, "Yb": 0.05}, "lowest_empty_state_shares": {"Si": 0.0, "O": 0.16, "Hf": 0.84, "Sr": 0.0, "Yb": 0.0}, "threshold_shift_V": -0.138, "largest_force_left_eV_per_angstrom": 0.059, "dopants": {"Sr": {"effective_coordination_number": 5.28, "oxygen_bond_angstrom": 2.561, "share_of_its_oxygens_on_Si": 0.73, "share_of_its_oxygens_on_Hf": 0.36}, "Yb": {"effective_coordination_number": 5.19, "oxygen_bond_angstrom": 2.2, "share_of_its_oxygens_on_Si": 0.59, "share_of_its_oxygens_on_Hf": 0.36}}, "Si_O_Si_bridges": 39, "oxygens_on_one_Si": 18, "O_O_bonds": 0}, "structure_from_the_learned_potentials": {"cell_angstrom": [10.5, 10.5, 30.0], "elements": "Si O Si O O O O Si Si Si O Si Si O O O O O Si O O O Si Si O O Si O O Si Si O Si O O O O O Si O O Si O O O O O Si Si O O O O Si Si O O O O O O Si Si O O O O Si O Si O O O Hf Hf O Hf Hf O Hf Hf O O O O O O O O O Hf Hf Hf O O O O O O O Hf Hf Hf Hf O O O O Hf O O O Hf O O Hf O O O O O Hf O O O O O Hf O O O O Hf O Hf Hf Hf Hf O O O O O Hf O O O O Sr O O O Yb Yb O Yb O Yb O Yb O Yb Sr", "tags": "1111100100001101100111010101011000010011100001010010110000011100101110112221112112112111112221111212111212121111121222121121221211121111121112211111111111111111111", "positions_angstrom": [[6.414, 7.107, 9.903], [9.587, 10.277, 15.032], [2.301, 3.743, 15.934], [1.884, 3.377, 12.077], [7.247, 0.926, 9.925], [4.228, 0.771, 6.36], [3.615, 0.023, 8.715], [0.726, 6.702, 10.362], [8.544, 1.323, 6.476], [1.654, 8.799, 6.98], [7.317, 7.693, 6.457], [6.32, 3.353, 6.512], [6.781, 9.152, 12.076], [6.827, 8.543, 10.512], [10.498, 6.438, 8.901], [6.623, 6.088, 11.13], [0.348, 5.396, 11.253], [3.289, 8.769, 6.811], [4.272, 9.977, 7.33], [5.482, 10.197, 12.254], [9.955, 2.739, 11.276], [8.168, 9.846, 12.418], [1.027, 1.058, 6.191], [6.287, 2.248, 9.603], [3.034, 5.487, 8.377], [5.014, 1.786, 10.527], [7.544, 6.204, 7.1], [4.148, 1.776, 13.061], [8.376, 9.32, 8.34], [10.177, 3.642, 14.811], [5.834, 4.683, 11.247], [3.107, 3.1, 7.486], [0.102, 6.146, 7.321], [7.594, 2.522, 5.927], [7.888, 10.376, 6.06], [6.673, 3.678, 10.29], [9.104, 5.886, 6.793], [1.35, 9.315, 8.522], [0.695, 3.716, 11.009], [9.697, 10.465, 10.299], [7.817, 1.834, 14.856], [2.081, 4.222, 8.021], [1.308, 1.248, 7.797], [0.946, 4.78, 7.014], [2.177, 1.953, 5.413], [1.141, 4.431, 14.962], [8.712, 1.345, 8.12], [5.363, 1.362, 12.112], [7.343, 9.203, 7.06], [6.665, 4.953, 6.52], [8.943, 4.46, 14.157], [1.139, 9.95, 5.933], [6.802, 2.006, 12.533], [3.652, 6.119, 9.707], [8.544, 0.18, 9.244], [5.803, 9.532, 7.452], [6.145, 2.661, 7.99], [0.892, 7.412, 6.672], [7.179, 6.339, 8.679], [5.588, 4.432, 12.798], [1.359, 3.748, 9.436], [0.454, 9.837, 11.09], [2.012, 0.276, 8.908], [4.918, 3.121, 5.675], [2.376, 6.794, 10.454], [10.025, 1.533, 5.831], [1.709, 0.27, 10.494], [0.536, 7.79, 17.009], [4.289, 4.981, 10.684], [3.613, 2.255, 6.186], [4.833, 7.189, 9.445], [9.681, 7.805, 17.939], [1.957, 9.674, 22.738], [8.963, 8.003, 23.868], [0.224, 5.566, 22.26], [0.231, 6.323, 20.33], [9.019, 2.699, 21.744], [4.956, 6.067, 16.255], [8.972, 4.576, 22.765], [9.21, 7.936, 19.836], [5.363, 7.297, 19.919], [7.213, 6.758, 23.996], [2.365, 2.175, 15.497], [7.188, 1.149, 21.414], [5.461, 1.61, 23.442], [8.893, 4.546, 18.726], [1.68, 7.095, 17.962], [4.671, 9.855, 16.467], [2.642, 10.067, 14.436], [5.12, 4.563, 18.035], [3.704, 0.275, 23.275], [7.205, 0.274, 23.287], [5.46, 8.011, 23.862], [0.541, 8.884, 20.219], [3.72, 3.632, 21.102], [1.956, 3.904, 17.544], [9.831, 3.235, 16.383], [3.715, 9.197, 24.578], [4.976, 7.321, 17.953], [8.963, 1.606, 23.458], [0.32, 0.355, 19.565], [8.918, 1.101, 16.264], [3.887, 0.148, 19.626], [3.723, 5.569, 22.258], [3.802, 1.628, 18.085], [1.962, 1.61, 23.44], [3.752, 8.683, 20.161], [1.952, 7.104, 22.061], [3.632, 3.378, 18.87], [3.73, 1.121, 21.388], [9.281, 2.08, 19.797], [6.346, 7.869, 15.813], [1.917, 2.735, 21.697], [5.474, 4.583, 22.755], [3.598, 6.073, 20.267], [0.202, 0.272, 23.285], [5.454, 7.103, 22.056], [3.713, 6.756, 23.999], [10.475, 1.265, 17.757], [0.209, 9.192, 24.587], [5.593, 2.556, 19.698], [7.47, 0.864, 19.236], [7.202, 9.196, 24.587], [1.718, 2.554, 19.646], [1.972, 4.58, 22.757], [0.214, 6.752, 24.005], [7.313, 3.641, 21.197], [7.228, 5.567, 22.258], [0.202, 3.708, 21.312], [5.754, 10.263, 19.113], [7.533, 2.359, 17.899], [5.462, 9.676, 22.726], [6.223, 8.988, 17.41], [8.945, 10.011, 19.716], [10.392, 3.286, 18.369], [6.941, 4.05, 18.914], [5.53, 2.722, 21.728], [1.959, 8.006, 23.867], [6.55, 5.179, 15.609], [6.615, 5.705, 20.25], [0.385, 1.117, 21.479], [8.966, 7.1, 22.06], [8.957, 9.67, 22.741], [1.971, 7.448, 19.916], [1.161, 9.26, 16.602], [3.948, 7.035, 14.787], [7.734, 10.342, 17.358], [0.491, 10.35, 12.613], [8.166, 6.871, 14.588], [2.141, 10.326, 18.794], [10.483, 2.243, 14.055], [3.676, 4.508, 15.605], [2.067, 1.548, 13.323], [0.688, 9.134, 14.501], [6.373, 8.046, 13.171], [2.708, 0.288, 16.574], [0.367, 8.188, 11.018], [8.901, 1.312, 12.773], [0.084, 7.285, 15.51], [6.91, 3.591, 14.253], [7.172, 8.074, 19.305], [4.771, 8.906, 14.442], [3.19, 5.176, 13.167]]}, "structure_after_r2SCAN": {"cell_angstrom": [10.5, 10.5, 30.0], "elements": "Si O Si O O O O Si Si Si O Si Si O O O O O Si O O O Si Si O O Si O O Si Si O Si O O O O O Si O O Si O O O O O Si Si O O O O Si Si O O O O O O Si Si O O O O Si O Si O O O Hf Hf O Hf Hf O Hf Hf O O O O O O O O O Hf Hf Hf O O O O O O O Hf Hf Hf Hf O O O O Hf O O O Hf O O Hf O O O O O Hf O O O O O Hf O O O O Hf O Hf Hf Hf Hf O O O O O Hf O O O O Sr O O O Yb Yb O Yb O Yb O Yb O Yb Sr", "tags": "1111100100001101100111010101011000010011100001010010110000011100101110112221112112112111112221111212111212121111121222121121221211121111121112211111111111111111111", "positions_angstrom": [[6.403, 7.095, 9.896], [9.45, 9.959, 15.02], [2.048, 3.544, 15.795], [1.714, 3.22, 11.99], [7.272, 0.962, 9.95], [4.228, 0.771, 6.36], [3.615, 0.023, 8.715], [0.714, 6.654, 10.361], [8.544, 1.323, 6.476], [1.654, 8.799, 6.98], [7.317, 7.693, 6.457], [6.32, 3.353, 6.512], [6.637, 9.167, 12.017], [6.783, 8.548, 10.467], [10.498, 6.438, 8.901], [6.638, 6.09, 11.134], [0.316, 5.348, 11.238], [3.289, 8.769, 6.811], [4.272, 9.977, 7.33], [5.312, 10.181, 12.088], [9.781, 2.751, 11.075], [8.015, 9.873, 12.358], [1.027, 1.058, 6.191], [6.27, 2.258, 9.594], [3.034, 5.487, 8.377], [4.935, 1.785, 10.406], [7.544, 6.204, 7.1], [3.959, 1.778, 12.935], [8.376, 9.32, 8.34], [9.935, 3.433, 14.68], [5.846, 4.69, 11.277], [3.107, 3.1, 7.486], [0.102, 6.146, 7.321], [7.594, 2.522, 5.927], [7.888, 10.376, 6.06], [6.655, 3.671, 10.31], [9.104, 5.886, 6.793], [1.35, 9.315, 8.522], [0.579, 3.666, 10.919], [9.681, 10.429, 10.292], [7.717, 1.603, 14.655], [2.081, 4.222, 8.021], [1.308, 1.248, 7.797], [0.946, 4.78, 7.014], [2.177, 1.953, 5.413], [0.884, 4.24, 14.846], [8.712, 1.345, 8.12], [5.173, 1.332, 11.998], [7.343, 9.203, 7.06], [6.665, 4.953, 6.52], [8.66, 4.225, 14.059], [1.139, 9.95, 5.933], [6.585, 1.993, 12.463], [3.648, 6.093, 9.719], [8.544, 0.18, 9.244], [5.803, 9.532, 7.452], [6.145, 2.661, 7.99], [0.892, 7.412, 6.672], [7.179, 6.339, 8.679], [5.592, 4.472, 12.837], [1.326, 3.742, 9.402], [0.432, 9.781, 11.058], [2.012, 0.276, 8.908], [4.918, 3.121, 5.675], [2.364, 6.741, 10.478], [10.025, 1.533, 5.831], [1.685, 0.245, 10.5], [0.293, 7.525, 16.818], [4.297, 4.954, 10.692], [3.613, 2.255, 6.186], [4.82, 7.163, 9.45], [9.43, 7.601, 17.743], [1.632, 9.425, 22.512], [8.638, 7.753, 23.642], [-0.101, 5.317, 22.034], [-0.079, 6.068, 20.121], [8.687, 2.457, 21.531], [4.69, 5.842, 16.16], [8.648, 4.327, 22.539], [8.91, 7.69, 19.623], [5.056, 7.041, 19.725], [6.889, 6.508, 23.77], [2.128, 1.972, 15.367], [6.866, 0.903, 21.205], [5.136, 1.361, 23.216], [8.592, 4.286, 18.539], [1.392, 6.793, 17.794], [4.412, 9.626, 16.341], [2.489, 9.877, 14.294], [4.727, 4.367, 17.892], [3.379, 0.026, 23.049], [6.88, 0.025, 23.061], [5.136, 7.762, 23.636], [0.221, 8.626, 20.03], [3.397, 3.375, 20.919], [1.687, 3.681, 17.397], [9.595, 2.972, 16.233], [3.391, 8.948, 24.352], [4.634, 7.111, 17.79], [8.639, 1.357, 23.232], [-0.006, 0.087, 19.384], [8.696, 0.812, 16.109], [3.583, -0.142, 19.453], [3.399, 5.32, 22.032], [3.497, 1.37, 17.964], [1.638, 1.361, 23.214], [3.44, 8.41, 19.986], [1.627, 6.854, 21.835], [3.317, 3.13, 18.722], [3.417, 0.866, 21.17], [8.96, 1.825, 19.598], [6.064, 7.583, 15.709], [1.586, 2.492, 21.496], [5.149, 4.334, 22.529], [3.285, 5.816, 20.068], [-0.122, 0.023, 23.059], [5.129, 6.853, 21.83], [3.388, 6.506, 23.773], [10.191, 1.005, 17.6], [-0.116, 8.943, 24.361], [5.305, 2.376, 19.487], [7.158, 0.641, 19.04], [6.878, 8.946, 24.361], [1.384, 2.334, 19.466], [1.648, 4.331, 22.531], [-0.111, 6.502, 23.779], [6.991, 3.393, 21.02], [6.904, 5.318, 22.032], [-0.128, 3.452, 21.127], [5.468, 10.002, 18.974], [7.206, 2.13, 17.703], [5.138, 9.426, 22.5], [5.955, 8.744, 17.266], [8.618, 9.756, 19.512], [10.097, 3.04, 18.208], [6.619, 3.842, 18.626], [5.221, 2.484, 21.511], [1.635, 7.757, 23.641], [6.347, 4.891, 15.754], [6.304, 5.448, 20.033], [0.063, 0.864, 21.273], [8.642, 6.85, 21.834], [8.632, 9.421, 22.515], [1.661, 7.203, 19.725], [1.033, 8.942, 16.419], [3.729, 6.807, 14.644], [7.42, 10.123, 17.176], [0.385, 10.261, 12.578], [7.889, 6.63, 14.472], [1.825, 10.082, 18.646], [10.287, 2.089, 13.847], [3.438, 4.292, 15.466], [1.878, 1.39, 13.216], [0.53, 8.882, 14.334], [6.193, 8.057, 13.097], [2.463, 0.067, 16.437], [0.357, 8.136, 11.013], [8.695, 1.356, 12.517], [-0.171, 7.038, 15.318], [6.657, 3.34, 14.306], [6.87, 7.795, 19.09], [4.498, 8.696, 14.337], [3.072, 4.942, 13.044]]}, "run_times": ["melt and quench of 2 cells with the learned potential PET-MAD, 64 runs (163 atoms): 2,283 to 5,986 s each on 4 vCPUs (AMD EPYC, Intel Xeon).", "r²SCAN relaxation in VASP, 127 runs (163 atoms): 1,312 to 5,011 s each on 16 vCPUs (AMD EPYC, Intel Xeon).", "HSE06 single point in VASP, 4 runs (163 atoms): 970 to 1,998 s each on 16 vCPUs (AMD EPYC)."]}